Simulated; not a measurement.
{"material": "amorphous Sc₀.₆Ca₀.₄O₁.₃ on GaN", "family": "amorphous insulators on GaN and silicon carbide", "design": {"channel": "GaN", "host": "Sc", "guest": "Ca", "share": 0.4, "nitrogen": 0}, "what": "one periodic stack of amorphous Sc₀.₆Ca₀.₄O₁.₃ and GaN(0001), with two interfaces", "formula": "Ca20Ga120Sc30H18N120O74", "method": "Quenched from the melt with the learned potential PET-MAD, and partly relaxed in r²SCAN with the channel's inner planes held. The barriers use this stack's line-up, HSE06 edges for the channel, and dielectric-dependent PBE0 edges for the vibrating glass. The channel is two mirrored halves, whose backs are capped with hydrogen and face each other across a gap.", "check_against_measurements": {"summary": "Barriers for holes were compared with 18 photoemission values from three groups, mostly of simple oxides on GaN. A change of insulator within one group's values was 0.63 eV off, against 1.03 eV for predicting no change, but among the metal oxides alone it was hardly better than predicting no change. Barriers for electrons failed the same check (1.6 eV off, no better than no change), and oxynitrides, the interface's own dipole and the other properties are unchecked.", "properties": {"barrier for holes": {"bar": "missed, with an error in a change of 0.63 eV, where 0.5 was allowed and predicting no change gives 1.03", "least_change_taken_as_resolved": "0.65 eV"}}, "failed": {"barrier for electrons": "an error in a change of 1.63 eV, against a bar of 0.50 and 1.60 for predicting no change"}}, "known_limit": "Against 12 measured cases on GaN and SiC, ten of this method's conduction edges were within about 0.8 eV, as often high as low. MgO's was about 3 eV too low, and that of an oxide of Al and Ti 1.5 eV too high. So a change in the barrier for electrons between insulators was no better than predicting none.", "caveats": ["By our own rule, a cell is partly crystallised if its cations' strongest Bragg peak is over half a perfect crystal's. Glassy ones have 0.15 to 0.4 of it, and some lie between.", "The hybrid's gaps of these glasses can miss those of real films by about 2 eV either way. Silica's is 9.9 eV against a measured 8.9 (Afanas'ev and Stesmans, 2000), and MgO's barriers on GaN are 2.3 eV for holes and 0.1 for electrons, against a measured 1.2 and 2.8 (Supardan and colleagues, 2019)."], "quench_ps": 13.8, "partly_crystallised": false, "strongest_bragg_peak_of_the_cations": 0.237, "barriers_ev": {"electrons": 1.73, "holes": 0.77}, "r2scan_gap_at_one_k_point_ev": 2.311, "largest_force_left_ev_angstrom": 0.224, "structure_from_learned_potential": {"lattice_angstrom": [[9.567, 5.524, 0.0], [-9.567, 5.524, 0.0], [0.0, 0.0, 47.86]], "sites_fractional": [["Ga", 0.9999, 0.4946, 0.5855], ["Ga", 0.1672, 0.8344, 0.5857], ["Ga", 0.9936, 0.9942, 0.5875], ["Ga", 0.1602, 0.3254, 0.5863], ["Ga", 0.332, 0.6654, 0.5777], ["Ga", 0.3346, 0.1675, 0.5873], ["Ga", 0.5036, 0.4975, 0.5871], ["Ga", 0.6663, 0.8317, 0.5883], ["Ga", 0.5, 0.0005, 0.5884], ["Ga", 0.6658, 0.3313, 0.5872], ["Ga", 0.836, 0.6643, 0.5852], ["Ga", 0.8282, 0.1612, 0.5853], ["N", 0.1644, 0.6646, 0.5717], ["N", 0.3348, 0.0004, 0.5734], ["N", 0.1645, 0.1618, 0.5735], ["N", 0.3323, 0.4962, 0.5739], ["N", 0.5003, 0.8332, 0.5732], ["N", 0.5001, 0.3325, 0.5726], ["N", 0.667, 0.6659, 0.5736], ["N", 0.8288, 0.9957, 0.5726], ["N", 0.6635, 0.164, 0.5728], ["N", 0.8336, 0.4952, 0.5725], ["N", 0.0008, 0.833, 0.5723], ["N", 0.997, 0.3282, 0.5722], ["Ga", 0.1642, 0.6665, 0.5307], ["Ga", 0.3342, 0.0007, 0.5325], ["Ga", 0.1663, 0.165, 0.5326], ["Ga", 0.3334, 0.4971, 0.5314], ["Ga", 0.5031, 0.8364, 0.5316], ["Ga", 0.5002, 0.3327, 0.5322], ["Ga", 0.6669, 0.667, 0.5325], ["Ga", 0.8332, 0.9994, 0.5322], ["Ga", 0.6662, 0.1668, 0.5323], ["Ga", 0.8326, 0.4988, 0.532], ["Ga", 0.9999, 0.8339, 0.532], ["Ga", 0.9993, 0.3324, 0.5317], ["N", 0.0, 0.5, 0.5186], ["N", 0.1667, 0.8333, 0.5186], ["N", 0.0, 0.0, 0.5186], ["N", 0.1667, 0.3333, 0.5186], ["N", 0.3333, 0.6667, 0.5186], ["N", 0.3333, 0.1667, 0.5186], ["N", 0.5, 0.5, 0.5186], ["N", 0.6667, 0.8333, 0.5186], ["N", 0.5, 0.0, 0.5186], ["N", 0.6667, 0.3333, 0.5186], ["N", 0.8333, 0.6667, 0.5186], ["N", 0.8333, 0.1667, 0.5186], ["Ga", 0.0, 0.5, 0.4777], ["Ga", 0.1667, 0.8333, 0.4777], ["Ga", 0.0, 0.0, 0.4777], ["Ga", 0.1667, 0.3333, 0.4777], ["Ga", 0.3333, 0.6667, 0.4777], ["Ga", 0.3333, 0.1667, 0.4777], ["Ga", 0.5, 0.5, 0.4777], ["Ga", 0.6667, 0.8333, 0.4777], ["Ga", 0.5, 0.0, 0.4777], ["Ga", 0.6667, 0.3333, 0.4777], ["Ga", 0.8333, 0.6667, 0.4777], ["Ga", 0.8333, 0.1667, 0.4777], ["N", 0.1667, 0.6667, 0.4643], ["N", 0.3333, 1.0, 0.4643], ["N", 0.1667, 0.1667, 0.4643], ["N", 0.3333, 0.5, 0.4643], ["N", 0.5, 0.8333, 0.4643], ["N", 0.5, 0.3333, 0.4643], ["N", 0.6667, 0.6667, 0.4643], ["N", 0.8333, 1.0, 0.4643], ["N", 0.6667, 0.1667, 0.4643], ["N", 0.8333, 0.5, 0.4643], ["N", 0.0, 0.8333, 0.4643], ["N", 1.0, 0.3333, 0.4643], ["Ga", 0.1667, 0.6667, 0.4234], ["Ga", 0.3333, 1.0, 0.4234], ["Ga", 0.1667, 0.1667, 0.4234], ["Ga", 0.3333, 0.5, 0.4234], ["Ga", 0.5, 0.8333, 0.4234], ["Ga", 0.5, 0.3333, 0.4234], ["Ga", 0.6667, 0.6667, 0.4234], ["Ga", 0.8333, 1.0, 0.4234], ["Ga", 0.6667, 0.1667, 0.4234], ["Ga", 0.8333, 0.5, 0.4234], ["Ga", 0.0, 0.8333, 0.4234], ["Ga", 1.0, 0.3333, 0.4234], ["N", 0.0, 0.5, 0.4101], ["N", 0.1667, 0.8333, 0.4101], ["N", 0.0, 0.0, 0.4101], ["N", 0.1667, 0.3333, 0.4101], ["N", 0.3333, 0.6667, 0.4101], ["N", 0.3333, 0.1667, 0.4101], ["N", 0.5, 0.5, 0.4101], ["N", 0.6667, 0.8333, 0.4101], ["N", 0.5, 0.0, 0.4101], ["N", 0.6667, 0.3333, 0.4101], ["N", 0.8333, 0.6667, 0.4101], ["N", 0.8333, 0.1667, 0.4101], ["Ga", 0.0, 0.5, 0.3692], ["Ga", 0.1667, 0.8333, 0.3692], ["Ga", 0.0, 0.0, 0.3692], ["Ga", 0.1667, 0.3333, 0.3692], ["Ga", 0.3333, 0.6667, 0.3692], ["Ga", 0.3333, 0.1667, 0.3692], ["Ga", 0.5, 0.5, 0.3692], ["Ga", 0.6667, 0.8333, 0.3692], ["Ga", 0.5, 0.0, 0.3692], ["Ga", 0.6667, 0.3333, 0.3692], ["Ga", 0.8333, 0.6667, 0.3692], ["Ga", 0.8333, 0.1667, 0.3692], ["N", 0.1667, 0.6667, 0.3558], ["N", 0.3333, 1.0, 0.3558], ["N", 0.1667, 0.1667, 0.3558], ["N", 0.3333, 0.5, 0.3558], ["N", 0.5, 0.8333, 0.3558], ["N", 0.5, 0.3333, 0.3558], ["N", 0.6667, 0.6667, 0.3558], ["N", 0.8333, 1.0, 0.3558], ["N", 0.6667, 0.1667, 0.3558], ["N", 0.8333, 0.5, 0.3558], ["N", 0.0, 0.8333, 0.3558], ["N", 1.0, 0.3333, 0.3558], ["H", 0.3333, 1.0, 0.3345], ["H", 0.1667, 0.1667, 0.3345], ["H", 0.3333, 0.5, 0.3345], ["H", 0.5, 0.8333, 0.3345], ["H", 0.6667, 0.6667, 0.3345], ["H", 0.6667, 0.1667, 0.3345], ["H", 0.8333, 0.5, 0.3345], ["H", 0.0, 0.8333, 0.3345], ["H", 1.0, 0.3333, 0.3345], ["Ga", 0.0018, 0.5036, 0.9976], ["Ga", 0.1699, 0.8347, 0.9991], ["Ga", 0.0071, 0.0026, 0.0012], ["Ga", 0.1696, 0.3356, 0.0072], ["Ga", 0.3354, 0.6701, 0.9984], ["Ga", 0.3446, 0.1733, 0.9995], ["Ga", 0.5032, 0.5051, 0.9991], ["Ga", 0.6681, 0.832, 0.0004], ["Ga", 0.5034, 0.9994, 0.0003], ["Ga", 0.6749, 0.3379, 0.9997], ["Ga", 0.8393, 0.6709, 0.9977], ["Ga", 0.8363, 0.1669, 0.0008], ["N", 0.1682, 0.6674, 0.0123], ["N", 0.3363, 0.002, 0.0132], ["N", 0.1752, 0.1707, 0.0138], ["N", 0.3354, 0.5041, 0.0134], ["N", 0.5021, 0.8332, 0.0136], ["N", 0.5076, 0.3399, 0.0129], ["N", 0.6715, 0.6683, 0.0133], ["N", 0.8375, 0.0005, 0.0134], ["N", 0.6699, 0.1681, 0.0133], ["N", 0.8382, 0.5035, 0.0132], ["N", 0.0051, 0.8355, 0.0133], ["N", 0.0022, 0.3363, 0.0134], ["Ga", 0.1667, 0.6667, 0.0534], ["Ga", 0.3334, 0.9998, 0.054], ["Ga", 0.168, 0.1655, 0.0551], ["Ga", 0.336, 0.5029, 0.0548], ["Ga", 0.5004, 0.8334, 0.0542], ["Ga", 0.5014, 0.3345, 0.0538], ["Ga", 0.6682, 0.667, 0.0538], ["Ga", 0.8334, 0.9995, 0.0542], ["Ga", 0.6664, 0.1669, 0.0542], ["Ga", 0.834, 0.5009, 0.0536], ["Ga", 0.0003, 0.8324, 0.0539], ["Ga", 0.9986, 0.3343, 0.0548], ["N", 0.0, 0.5, 0.0676], ["N", 0.1667, 0.8333, 0.0676], ["N", 0.0, 0.0, 0.0676], ["N", 0.1667, 0.3333, 0.0676], ["N", 0.3333, 0.6667, 0.0676], ["N", 0.3333, 0.1667, 0.0676], ["N", 0.5, 0.5, 0.0676], ["N", 0.6667, 0.8333, 0.0676], ["N", 0.5, 0.0, 0.0676], ["N", 0.6667, 0.3333, 0.0676], ["N", 0.8333, 0.6667, 0.0676], ["N", 0.8333, 0.1667, 0.0676], ["Ga", 0.0, 0.5, 0.1085], ["Ga", 0.1667, 0.8333, 0.1085], ["Ga", 0.0, 0.0, 0.1085], ["Ga", 0.1667, 0.3333, 0.1085], ["Ga", 0.3333, 0.6667, 0.1085], ["Ga", 0.3333, 0.1667, 0.1085], ["Ga", 0.5, 0.5, 0.1085], ["Ga", 0.6667, 0.8333, 0.1085], ["Ga", 0.5, 0.0, 0.1085], ["Ga", 0.6667, 0.3333, 0.1085], ["Ga", 0.8333, 0.6667, 0.1085], ["Ga", 0.8333, 0.1667, 0.1085], ["N", 0.1667, 0.6667, 0.1219], ["N", 0.3333, 1.0, 0.1219], ["N", 0.1667, 0.1667, 0.1219], ["N", 0.3333, 0.5, 0.1219], ["N", 0.5, 0.8333, 0.1219], ["N", 0.5, 0.3333, 0.1219], ["N", 0.6667, 0.6667, 0.1219], ["N", 0.8333, 1.0, 0.1219], ["N", 0.6667, 0.1667, 0.1219], ["N", 0.8333, 0.5, 0.1219], ["N", 0.0, 0.8333, 0.1219], ["N", 1.0, 0.3333, 0.1219], ["Ga", 0.1667, 0.6667, 0.1628], ["Ga", 0.3333, 1.0, 0.1628], ["Ga", 0.1667, 0.1667, 0.1628], ["Ga", 0.3333, 0.5, 0.1628], ["Ga", 0.5, 0.8333, 0.1628], ["Ga", 0.5, 0.3333, 0.1628], ["Ga", 0.6667, 0.6667, 0.1628], ["Ga", 0.8333, 1.0, 0.1628], ["Ga", 0.6667, 0.1667, 0.1628], ["Ga", 0.8333, 0.5, 0.1628], ["Ga", 0.0, 0.8333, 0.1628], ["Ga", 1.0, 0.3333, 0.1628], ["N", 0.0, 0.5, 0.1762], ["N", 0.1667, 0.8333, 0.1762], ["N", 0.0, 0.0, 0.1762], ["N", 0.1667, 0.3333, 0.1762], ["N", 0.3333, 0.6667, 0.1762], ["N", 0.3333, 0.1667, 0.1762], ["N", 0.5, 0.5, 0.1762], ["N", 0.6667, 0.8333, 0.1762], ["N", 0.5, 0.0, 0.1762], ["N", 0.6667, 0.3333, 0.1762], ["N", 0.8333, 0.6667, 0.1762], ["N", 0.8333, 0.1667, 0.1762], ["Ga", 0.0, 0.5, 0.2171], ["Ga", 0.1667, 0.8333, 0.2171], ["Ga", 0.0, 0.0, 0.2171], ["Ga", 0.1667, 0.3333, 0.2171], ["Ga", 0.3333, 0.6667, 0.2171], ["Ga", 0.3333, 0.1667, 0.2171], ["Ga", 0.5, 0.5, 0.2171], ["Ga", 0.6667, 0.8333, 0.2171], ["Ga", 0.5, 0.0, 0.2171], ["Ga", 0.6667, 0.3333, 0.2171], ["Ga", 0.8333, 0.6667, 0.2171], ["Ga", 0.8333, 0.1667, 0.2171], ["N", 0.1667, 0.6667, 0.2304], ["N", 0.3333, 1.0, 0.2304], ["N", 0.1667, 0.1667, 0.2304], ["N", 0.3333, 0.5, 0.2304], ["N", 0.5, 0.8333, 0.2304], ["N", 0.5, 0.3333, 0.2304], ["N", 0.6667, 0.6667, 0.2304], ["N", 0.8333, 1.0, 0.2304], ["N", 0.6667, 0.1667, 0.2304], ["N", 0.8333, 0.5, 0.2304], ["N", 0.0, 0.8333, 0.2304], ["N", 1.0, 0.3333, 0.2304], ["H", 0.3333, 1.0, 0.2518], ["H", 0.1667, 0.1667, 0.2518], ["H", 0.3333, 0.5, 0.2518], ["H", 0.5, 0.8333, 0.2518], ["H", 0.6667, 0.6667, 0.2518], ["H", 0.6667, 0.1667, 0.2518], ["H", 0.8333, 0.5, 0.2518], ["H", 0.0, 0.8333, 0.2518], ["H", 1.0, 0.3333, 0.2518], ["Sc", 0.313, 0.716, 0.8753], ["Sc", 0.1851, 0.0147, 0.9425], ["O", 0.3323, 0.849, 0.6864], ["O", 0.4726, 0.8784, 0.7519], ["Ca", 0.477, 0.5309, 0.7687], ["Sc", 0.8939, 0.1707, 0.8232], ["O", 0.1683, 0.0067, 0.8497], ["O", 0.5129, 0.1771, 0.6738], ["O", 0.9332, 0.8003, 0.7396], ["O", 0.025, 0.4983, 0.6241], ["O", 0.0151, 0.3427, 0.7379], ["Sc", 0.1583, 0.0889, 0.8138], ["O", 0.6702, 0.0205, 0.676], ["Ca", 0.6471, 0.9905, 0.8854], ["Ca", 0.3359, 0.3988, 0.8455], ["O", 0.6975, 0.6253, 0.7873], ["O", 0.8193, 0.1595, 0.6244], ["O", 0.6715, 0.8385, 0.9615], ["Sc", 0.3912, 0.2123, 0.7697], ["O", 0.842, 0.3218, 0.6736], ["Sc", 0.4849, 0.4885, 0.7029], ["O", 0.0973, 0.9552, 0.9063], ["O", 0.3479, 0.6886, 0.9602], ["O", 0.4985, 0.997, 0.9616], ["O", 0.7024, 0.1035, 0.7987], ["Ca", 0.4945, 0.8275, 0.6581], ["O", 0.8551, 0.5512, 0.8163], ["Sc", 0.3437, 0.8377, 0.9366], ["Ca", 0.8685, 0.175, 0.7086], ["Ca", 0.8187, 0.4732, 0.7015], ["Ca", 0.0396, 0.7723, 0.8354], ["O", 0.1769, 0.7106, 0.7333], ["Sc", 0.1495, 0.8187, 0.7031], ["O", 0.6163, 0.6454, 0.9091], ["O", 0.6548, 0.8276, 0.6267], ["O", 0.7842, 0.5195, 0.8976], ["O", 0.2842, 0.5187, 0.875], ["Ca", 0.6975, 0.6665, 0.6487], ["Sc", 0.7038, 0.6218, 0.8766], ["Ca", 0.9732, 0.0093, 0.8748], ["O", 0.3393, 0.0616, 0.7374], ["O", 0.0278, 0.0233, 0.9628], ["O", 0.1244, 0.6046, 0.8509], ["Sc", 0.1274, 0.3097, 0.7672], ["Sc", 0.6494, 0.4543, 0.8179], ["Ca", 0.5039, 0.0426, 0.7112], ["O", 0.7871, 0.9975, 0.8453], ["O", 0.3014, 0.3, 0.7973], ["O", 0.2005, 0.7608, 0.9019], ["O", 0.3057, 0.0493, 0.7973], ["Sc", 0.0076, 0.506, 0.8186], ["O", 0.9817, 0.1674, 0.6701], ["O", 0.1444, 0.3199, 0.6245], ["O", 0.3979, 0.9169, 0.8586], ["Sc", 0.6633, 0.1685, 0.6509], ["Sc", 0.8214, 0.9893, 0.6513], ["O", 0.3387, 0.318, 0.6782], ["O", 0.5046, 0.9956, 0.6266], ["Sc", 0.6642, 0.9997, 0.7624], ["O", 0.6722, 0.2044, 0.9091], ["O", 0.1773, 0.8416, 0.9598], ["O", 0.7913, 0.842, 0.68], ["O", 0.0015, 0.1178, 0.7933], ["Sc", 0.8934, 0.6659, 0.775], ["Sc", 0.5231, 0.1597, 0.9408], ["O", 0.9534, 0.3912, 0.9027], ["Ca", 0.1452, 0.134, 0.6505], ["Sc", 0.5149, 0.6887, 0.9382], ["Sc", 0.0791, 0.5353, 0.7551], ["Ca", 0.999, 0.6579, 0.9296], ["O", 0.1803, 0.0053, 0.6858], ["O", 0.5754, 0.5572, 0.8418], ["O", 0.6945, 0.1527, 0.7378], ["O", 0.5741, 0.6549, 0.7299], ["O", 0.878, 0.5123, 0.7495], ["O", 0.8916, 0.3319, 0.8467], ["Sc", 0.7655, 0.3501, 0.8783], ["Sc", 0.0088, 0.6559, 0.641], ["O", 0.34, 0.176, 0.6257], ["Sc", 0.8533, 0.3162, 0.9388], ["O", 0.6837, 0.3295, 0.9604], ["O", 0.9904, 0.8735, 0.7971], ["O", 0.6369, 0.4915, 0.681], ["O", 0.5745, 0.2984, 0.7889], ["Ca", 0.6639, 0.5124, 0.9394], ["O", 0.003, 0.3681, 0.7922], ["O", 0.9885, 0.4869, 0.9596], ["O", 0.8639, 0.7786, 0.858], ["O", 0.85, 0.671, 0.9601], ["O", 0.9972, 0.6657, 0.6817], ["O", 0.363, 0.031, 0.9172], ["O", 0.8519, 0.1664, 0.9623], ["O", 0.8504, 0.6511, 0.6228], ["Ca", 0.3233, 0.4734, 0.6479], ["O", 0.169, 0.8167, 0.6236], ["O", 0.4284, 0.6187, 0.6815], ["O", 0.837, 0.0263, 0.9074], ["O", 0.0888, 0.2429, 0.8498], ["O", 0.1407, 0.15, 0.7441], ["O", 0.6135, 0.3103, 0.8492], ["Ca", 0.3241, 0.9896, 0.6505], ["Sc", 0.8484, 0.9965, 0.9456], ["Sc", 0.974, 0.3135, 0.6456], ["Ca", 0.7747, 0.3062, 0.7717], ["Ca", 0.7589, 0.8029, 0.8212], ["Sc", 0.5071, 0.3267, 0.6503], ["O", 0.6515, 0.3171, 0.6254], ["Ca", 0.2763, 0.8683, 0.769], ["Sc", 0.2733, 0.1668, 0.7125], ["O", 0.4247, 0.3509, 0.7362], ["O", 0.2677, 0.5205, 0.7599], ["Sc", 0.2533, 0.9525, 0.8833], ["O", 0.0907, 0.6688, 0.7893], ["O", 0.4956, 0.5265, 0.9617], ["O", 0.5036, 0.4902, 0.6257], ["Ca", 0.5129, 0.1071, 0.8242], ["Ca", 0.3713, 0.6946, 0.7225], ["O", 0.9647, 0.9825, 0.625], ["Sc", 0.9821, 0.981, 0.7613], ["Sc", 0.0748, 0.4021, 0.8714], ["O", 0.8095, 0.9644, 0.7427], ["O", 0.4643, 0.802, 0.9085], ["Sc", 0.7673, 0.7951, 0.7191], ["O", 0.3606, 0.1773, 0.9611]]}, "structure_after_r2scan": {"lattice_angstrom": [[9.567, 5.524, 0.0], [-9.567, 5.524, 0.0], [0.0, 0.0, 47.86]], "sites_fractional": [["Ga", 0.9986, 0.4961, 0.5858], ["Ga", 0.1652, 0.8351, 0.5862], ["Ga", 0.9914, 0.9949, 0.5878], ["Ga", 0.1587, 0.3268, 0.5868], ["Ga", 0.3305, 0.6663, 0.5782], ["Ga", 0.3324, 0.1687, 0.5878], ["Ga", 0.5017, 0.4985, 0.5877], ["Ga", 0.6641, 0.8324, 0.5888], ["Ga", 0.4975, 0.0011, 0.5887], ["Ga", 0.6635, 0.3323, 0.5875], ["Ga", 0.8338, 0.6648, 0.5855], ["Ga", 0.8263, 0.1622, 0.5855], ["N", 0.1631, 0.6658, 0.5719], ["N", 0.3326, 0.0013, 0.5736], ["N", 0.1623, 0.1628, 0.5737], ["N", 0.3308, 0.497, 0.5739], ["N", 0.4988, 0.8343, 0.5734], ["N", 0.4981, 0.3336, 0.5729], ["N", 0.6652, 0.6669, 0.5737], ["N", 0.8266, 0.9964, 0.5728], ["N", 0.6615, 0.1649, 0.573], ["N", 0.832, 0.496, 0.5727], ["N", 0.9989, 0.8337, 0.5726], ["N", 0.9954, 0.3293, 0.5725], ["Ga", 0.164, 0.6668, 0.531], ["Ga", 0.3339, 0.001, 0.5328], ["Ga", 0.166, 0.1652, 0.5329], ["Ga", 0.3333, 0.4971, 0.5318], ["Ga", 0.503, 0.8367, 0.5319], ["Ga", 0.4999, 0.3329, 0.5325], ["Ga", 0.6666, 0.6671, 0.5328], ["Ga", 0.8329, 0.9995, 0.5325], ["Ga", 0.6659, 0.1669, 0.5325], ["Ga", 0.8324, 0.4989, 0.5323], ["Ga", 0.9998, 0.8341, 0.5323], ["Ga", 0.9991, 0.3324, 0.532], ["N", 0.0, 0.5, 0.5186], ["N", 0.1667, 0.8333, 0.5186], ["N", 0.0, 0.0, 0.5186], ["N", 0.1667, 0.3333, 0.5186], ["N", 0.3333, 0.6667, 0.5186], ["N", 0.3333, 0.1667, 0.5186], ["N", 0.5, 0.5, 0.5186], ["N", 0.6667, 0.8333, 0.5186], ["N", 0.5, 0.0, 0.5186], ["N", 0.6667, 0.3333, 0.5186], ["N", 0.8333, 0.6667, 0.5186], ["N", 0.8333, 0.1667, 0.5186], ["Ga", 0.0, 0.5, 0.4777], ["Ga", 0.1667, 0.8333, 0.4777], ["Ga", 0.0, 0.0, 0.4777], ["Ga", 0.1667, 0.3333, 0.4777], ["Ga", 0.3333, 0.6667, 0.4777], ["Ga", 0.3333, 0.1667, 0.4777], ["Ga", 0.5, 0.5, 0.4777], ["Ga", 0.6667, 0.8333, 0.4777], ["Ga", 0.5, 0.0, 0.4777], ["Ga", 0.6667, 0.3333, 0.4777], ["Ga", 0.8333, 0.6667, 0.4777], ["Ga", 0.8333, 0.1667, 0.4777], ["N", 0.1667, 0.6667, 0.4643], ["N", 0.3333, 1.0, 0.4643], ["N", 0.1667, 0.1667, 0.4643], ["N", 0.3333, 0.5, 0.4643], ["N", 0.5, 0.8333, 0.4643], ["N", 0.5, 0.3333, 0.4643], ["N", 0.6667, 0.6667, 0.4643], ["N", 0.8333, 1.0, 0.4643], ["N", 0.6667, 0.1667, 0.4643], ["N", 0.8333, 0.5, 0.4643], ["N", 0.0, 0.8333, 0.4643], ["N", 1.0, 0.3333, 0.4643], ["Ga", 0.1667, 0.6667, 0.4234], ["Ga", 0.3333, 1.0, 0.4234], ["Ga", 0.1667, 0.1667, 0.4234], ["Ga", 0.3333, 0.5, 0.4234], ["Ga", 0.5, 0.8333, 0.4234], ["Ga", 0.5, 0.3333, 0.4234], ["Ga", 0.6667, 0.6667, 0.4234], ["Ga", 0.8333, 1.0, 0.4234], ["Ga", 0.6667, 0.1667, 0.4234], ["Ga", 0.8333, 0.5, 0.4234], ["Ga", 0.0, 0.8333, 0.4234], ["Ga", 1.0, 0.3333, 0.4234], ["N", 0.0, 0.5, 0.4101], ["N", 0.1667, 0.8333, 0.4101], ["N", 0.0, 0.0, 0.4101], ["N", 0.1667, 0.3333, 0.4101], ["N", 0.3333, 0.6667, 0.4101], ["N", 0.3333, 0.1667, 0.4101], ["N", 0.5, 0.5, 0.4101], ["N", 0.6667, 0.8333, 0.4101], ["N", 0.5, 0.0, 0.4101], ["N", 0.6667, 0.3333, 0.4101], ["N", 0.8333, 0.6667, 0.4101], ["N", 0.8333, 0.1667, 0.4101], ["Ga", 0.0, 0.5, 0.3692], ["Ga", 0.1667, 0.8333, 0.3692], ["Ga", 0.0, 0.0, 0.3692], ["Ga", 0.1667, 0.3333, 0.3692], ["Ga", 0.3333, 0.6667, 0.3692], ["Ga", 0.3333, 0.1667, 0.3692], ["Ga", 0.5, 0.5, 0.3692], ["Ga", 0.6667, 0.8333, 0.3692], ["Ga", 0.5, 0.0, 0.3692], ["Ga", 0.6667, 0.3333, 0.3692], ["Ga", 0.8333, 0.6667, 0.3692], ["Ga", 0.8333, 0.1667, 0.3692], ["N", 0.1667, 0.6667, 0.3558], ["N", 0.3333, 1.0, 0.3558], ["N", 0.1667, 0.1667, 0.3558], ["N", 0.3333, 0.5, 0.3558], ["N", 0.5, 0.8333, 0.3558], ["N", 0.5, 0.3333, 0.3558], ["N", 0.6667, 0.6667, 0.3558], ["N", 0.8333, 1.0, 0.3558], ["N", 0.6667, 0.1667, 0.3558], ["N", 0.8333, 0.5, 0.3558], ["N", 0.0, 0.8333, 0.3558], ["N", 1.0, 0.3333, 0.3558], ["H", 0.3333, 1.0, 0.3345], ["H", 0.1667, 0.1667, 0.3345], ["H", 0.3333, 0.5, 0.3345], ["H", 0.5, 0.8333, 0.3345], ["H", 0.6667, 0.6667, 0.3345], ["H", 0.6667, 0.1667, 0.3345], ["H", 0.8333, 0.5, 0.3345], ["H", 0.0, 0.8333, 0.3345], ["H", 1.0, 0.3333, 0.3345], ["Ga", 0.9995, 0.5019, 0.9978], ["Ga", 0.1682, 0.8344, 0.9989], ["Ga", 0.0051, 0.0014, 0.0012], ["Ga", 0.1682, 0.335, 0.0069], ["Ga", 0.3332, 0.6694, 0.998], ["Ga", 0.343, 0.1728, 0.9996], ["Ga", 0.5009, 0.5041, 0.9991], ["Ga", 0.6644, 0.8289, 0.0], ["Ga", 0.5012, 0.9983, 0.0001], ["Ga", 0.6731, 0.3366, 0.9998], ["Ga", 0.8374, 0.6699, 0.9976], ["Ga", 0.8343, 0.1646, 0.9997], ["N", 0.1667, 0.6669, 0.0122], ["N", 0.335, 0.0014, 0.0132], ["N", 0.1734, 0.17, 0.0137], ["N", 0.3338, 0.504, 0.0133], ["N", 0.5001, 0.8321, 0.0134], ["N", 0.5062, 0.3392, 0.013], ["N", 0.6698, 0.667, 0.0133], ["N", 0.8347, 0.9988, 0.013], ["N", 0.669, 0.1667, 0.013], ["N", 0.8365, 0.5028, 0.0132], ["N", 0.0034, 0.8345, 0.0133], ["N", 0.9998, 0.3338, 0.0131], ["Ga", 0.1666, 0.6668, 0.0533], ["Ga", 0.3332, 0.9996, 0.0538], ["Ga", 0.1679, 0.1656, 0.055], ["Ga", 0.3356, 0.5029, 0.0547], ["Ga", 0.5001, 0.8333, 0.054], ["Ga", 0.5014, 0.3345, 0.0538], ["Ga", 0.6681, 0.6669, 0.0537], ["Ga", 0.8328, 0.9993, 0.054], ["Ga", 0.6664, 0.1667, 0.0539], ["Ga", 0.8337, 0.501, 0.0536], ["Ga", 0.0, 0.8321, 0.0539], ["Ga", 0.998, 0.3339, 0.0546], ["N", 0.0, 0.5, 0.0676], ["N", 0.1667, 0.8333, 0.0676], ["N", 0.0, 0.0, 0.0676], ["N", 0.1667, 0.3333, 0.0676], ["N", 0.3333, 0.6667, 0.0676], ["N", 0.3333, 0.1667, 0.0676], ["N", 0.5, 0.5, 0.0676], ["N", 0.6667, 0.8333, 0.0676], ["N", 0.5, 0.0, 0.0676], ["N", 0.6667, 0.3333, 0.0676], ["N", 0.8333, 0.6667, 0.0676], ["N", 0.8333, 0.1667, 0.0676], ["Ga", 0.0, 0.5, 0.1085], ["Ga", 0.1667, 0.8333, 0.1085], ["Ga", 0.0, 0.0, 0.1085], ["Ga", 0.1667, 0.3333, 0.1085], ["Ga", 0.3333, 0.6667, 0.1085], ["Ga", 0.3333, 0.1667, 0.1085], ["Ga", 0.5, 0.5, 0.1085], ["Ga", 0.6667, 0.8333, 0.1085], ["Ga", 0.5, 0.0, 0.1085], ["Ga", 0.6667, 0.3333, 0.1085], ["Ga", 0.8333, 0.6667, 0.1085], ["Ga", 0.8333, 0.1667, 0.1085], ["N", 0.1667, 0.6667, 0.1219], ["N", 0.3333, 1.0, 0.1219], ["N", 0.1667, 0.1667, 0.1219], ["N", 0.3333, 0.5, 0.1219], ["N", 0.5, 0.8333, 0.1219], ["N", 0.5, 0.3333, 0.1219], ["N", 0.6667, 0.6667, 0.1219], ["N", 0.8333, 1.0, 0.1219], ["N", 0.6667, 0.1667, 0.1219], ["N", 0.8333, 0.5, 0.1219], ["N", 0.0, 0.8333, 0.1219], ["N", 1.0, 0.3333, 0.1219], ["Ga", 0.1667, 0.6667, 0.1628], ["Ga", 0.3333, 1.0, 0.1628], ["Ga", 0.1667, 0.1667, 0.1628], ["Ga", 0.3333, 0.5, 0.1628], ["Ga", 0.5, 0.8333, 0.1628], ["Ga", 0.5, 0.3333, 0.1628], ["Ga", 0.6667, 0.6667, 0.1628], ["Ga", 0.8333, 1.0, 0.1628], ["Ga", 0.6667, 0.1667, 0.1628], ["Ga", 0.8333, 0.5, 0.1628], ["Ga", 0.0, 0.8333, 0.1628], ["Ga", 1.0, 0.3333, 0.1628], ["N", 0.0, 0.5, 0.1762], ["N", 0.1667, 0.8333, 0.1762], ["N", 0.0, 0.0, 0.1762], ["N", 0.1667, 0.3333, 0.1762], ["N", 0.3333, 0.6667, 0.1762], ["N", 0.3333, 0.1667, 0.1762], ["N", 0.5, 0.5, 0.1762], ["N", 0.6667, 0.8333, 0.1762], ["N", 0.5, 0.0, 0.1762], ["N", 0.6667, 0.3333, 0.1762], ["N", 0.8333, 0.6667, 0.1762], ["N", 0.8333, 0.1667, 0.1762], ["Ga", 0.0, 0.5, 0.2171], ["Ga", 0.1667, 0.8333, 0.2171], ["Ga", 0.0, 0.0, 0.2171], ["Ga", 0.1667, 0.3333, 0.2171], ["Ga", 0.3333, 0.6667, 0.2171], ["Ga", 0.3333, 0.1667, 0.2171], ["Ga", 0.5, 0.5, 0.2171], ["Ga", 0.6667, 0.8333, 0.2171], ["Ga", 0.5, 0.0, 0.2171], ["Ga", 0.6667, 0.3333, 0.2171], ["Ga", 0.8333, 0.6667, 0.2171], ["Ga", 0.8333, 0.1667, 0.2171], ["N", 0.1667, 0.6667, 0.2304], ["N", 0.3333, 1.0, 0.2304], ["N", 0.1667, 0.1667, 0.2304], ["N", 0.3333, 0.5, 0.2304], ["N", 0.5, 0.8333, 0.2304], ["N", 0.5, 0.3333, 0.2304], ["N", 0.6667, 0.6667, 0.2304], ["N", 0.8333, 1.0, 0.2304], ["N", 0.6667, 0.1667, 0.2304], ["N", 0.8333, 0.5, 0.2304], ["N", 0.0, 0.8333, 0.2304], ["N", 1.0, 0.3333, 0.2304], ["H", 0.3333, 1.0, 0.2518], ["H", 0.1667, 0.1667, 0.2518], ["H", 0.3333, 0.5, 0.2518], ["H", 0.5, 0.8333, 0.2518], ["H", 0.6667, 0.6667, 0.2518], ["H", 0.6667, 0.1667, 0.2518], ["H", 0.8333, 0.5, 0.2518], ["H", 0.0, 0.8333, 0.2518], ["H", 1.0, 0.3333, 0.2518], ["Sc", 0.2977, 0.7203, 0.8747], ["Sc", 0.1836, 0.0172, 0.9424], ["O", 0.3198, 0.8535, 0.6876], ["O", 0.4599, 0.8858, 0.7531], ["Ca", 0.4486, 0.5437, 0.7689], ["Sc", 0.8799, 0.1807, 0.8224], ["O", 0.1919, 0.0563, 0.85], ["O", 0.5079, 0.1813, 0.6738], ["O", 0.9455, 0.8261, 0.7398], ["O", 0.0238, 0.5029, 0.6242], ["O", 0.9864, 0.3666, 0.7347], ["Sc", 0.1787, 0.1874, 0.8201], ["O", 0.6651, 0.0255, 0.6763], ["Ca", 0.6404, 0.9918, 0.8863], ["Ca", 0.4158, 0.4504, 0.8738], ["O", 0.648, 0.6078, 0.7906], ["O", 0.8147, 0.1625, 0.6244], ["O", 0.6641, 0.8284, 0.9612], ["Sc", 0.3666, 0.2198, 0.7702], ["O", 0.8353, 0.3258, 0.6726], ["Sc", 0.4859, 0.5032, 0.7043], ["O", 0.0993, 0.9785, 0.9059], ["O", 0.3438, 0.6869, 0.9597], ["O", 0.4945, 0.9955, 0.9614], ["O", 0.6994, 0.113, 0.7988], ["Ca", 0.489, 0.833, 0.6592], ["O", 0.7988, 0.506, 0.8092], ["Sc", 0.3396, 0.8387, 0.9358], ["Ca", 0.8546, 0.1782, 0.7079], ["Ca", 0.809, 0.472, 0.7013], ["Ca", 0.0654, 0.8555, 0.824], ["O", 0.1633, 0.7277, 0.7347], ["Sc", 0.1274, 0.8283, 0.7038], ["O", 0.5751, 0.5999, 0.9066], ["O", 0.6501, 0.8297, 0.6272], ["O", 0.7957, 0.5335, 0.8994], ["O", 0.275, 0.5268, 0.8807], ["Ca", 0.6975, 0.6721, 0.6499], ["Sc", 0.7391, 0.6572, 0.8794], ["Ca", 0.9723, 0.025, 0.8741], ["O", 0.3288, 0.0769, 0.7381], ["O", 0.0236, 0.0196, 0.963], ["O", 0.1215, 0.6021, 0.8501], ["Sc", 0.0927, 0.3253, 0.762], ["Sc", 0.5985, 0.4425, 0.8176], ["Ca", 0.4896, 0.0511, 0.7118], ["O", 0.7753, 0.0113, 0.8465], ["O", 0.3484, 0.3473, 0.8026], ["O", 0.1937, 0.7692, 0.9021], ["O", 0.1961, 0.0468, 0.7903], ["Sc", 0.9812, 0.521, 0.8186], ["O", 0.9759, 0.1722, 0.6704], ["O", 0.1431, 0.3258, 0.6249], ["O", 0.387, 0.9223, 0.858], ["Sc", 0.6576, 0.172, 0.6507], ["Sc", 0.8169, 0.9931, 0.6518], ["O", 0.3354, 0.3276, 0.6789], ["O", 0.4983, 0.9973, 0.6269], ["Sc", 0.657, 0.0095, 0.7619], ["O", 0.6699, 0.2067, 0.9096], ["O", 0.1739, 0.8419, 0.9597], ["O", 0.7897, 0.8502, 0.6809], ["O", 0.0141, 0.1568, 0.7947], ["Sc", 0.8467, 0.6611, 0.7763], ["Sc", 0.5188, 0.1581, 0.9408], ["O", 0.948, 0.3865, 0.9022], ["Ca", 0.1407, 0.1409, 0.6507], ["Sc", 0.5038, 0.6813, 0.9371], ["Sc", 0.05, 0.553, 0.7554], ["Ca", 0.9977, 0.6531, 0.93], ["O", 0.1749, 0.0168, 0.6862], ["O", 0.6004, 0.5839, 0.8482], ["O", 0.6819, 0.1609, 0.7379], ["O", 0.5821, 0.6686, 0.7312], ["O", 0.8508, 0.5236, 0.7485], ["O", 0.8773, 0.3396, 0.8466], ["Sc", 0.7601, 0.3575, 0.8788], ["Sc", 0.0036, 0.6576, 0.6417], ["O", 0.3345, 0.1789, 0.6261], ["Sc", 0.8494, 0.3143, 0.9384], ["O", 0.6802, 0.3278, 0.9607], ["O", 0.9071, 0.8503, 0.7958], ["O", 0.6294, 0.4937, 0.6812], ["O", 0.5339, 0.2579, 0.7924], ["Ca", 0.6586, 0.5071, 0.9395], ["O", 0.9819, 0.3922, 0.7906], ["O", 0.9841, 0.483, 0.96], ["O", 0.8866, 0.8046, 0.8566], ["O", 0.8447, 0.6705, 0.9599], ["O", 0.9839, 0.6709, 0.6821], ["O", 0.3598, 0.034, 0.9168], ["O", 0.8454, 0.1592, 0.9609], ["O", 0.8464, 0.6537, 0.6231], ["Ca", 0.3209, 0.4801, 0.649], ["O", 0.1645, 0.8182, 0.6241], ["O", 0.421, 0.6258, 0.683], ["O", 0.8074, 0.972, 0.907], ["O", 0.0777, 0.2489, 0.8498], ["O", 0.1279, 0.1781, 0.7419], ["O", 0.5932, 0.3164, 0.8539], ["Ca", 0.317, 0.9925, 0.6513], ["Sc", 0.8409, 0.9835, 0.9454], ["Sc", 0.9695, 0.3172, 0.6456], ["Ca", 0.7476, 0.3181, 0.7727], ["Ca", 0.7301, 0.7976, 0.8236], ["Sc", 0.5022, 0.332, 0.6511], ["O", 0.646, 0.321, 0.6254], ["Ca", 0.2613, 0.8863, 0.7675], ["Sc", 0.2615, 0.182, 0.7126], ["O", 0.4139, 0.3637, 0.7379], ["O", 0.2396, 0.5283, 0.7582], ["Sc", 0.2468, 0.9662, 0.8822], ["O", 0.0607, 0.6917, 0.791], ["O", 0.4914, 0.5236, 0.9618], ["O", 0.5005, 0.496, 0.6262], ["Ca", 0.5293, 0.1192, 0.8279], ["Ca", 0.3504, 0.7043, 0.722], ["O", 0.9615, 0.9871, 0.6252], ["Sc", 0.9993, 0.9996, 0.7657], ["Sc", 0.072, 0.4125, 0.8694], ["O", 0.8135, 0.9851, 0.745], ["O", 0.4587, 0.8017, 0.9083], ["Sc", 0.7756, 0.8188, 0.721], ["O", 0.3585, 0.1781, 0.9612]]}, "definitions": "The barrier for holes is the channel's valence edge less the insulator's, and that for electrons is the insulator's conduction edge less the channel's. By our own rule, the glass's valence edge passes over one filled level for every 20 anions, which in oxides usually puts it 0.2 to 0.7 eV under the highest, and with nitrogen can put it further. Its conduction edge passes over up to as many empty levels that are spread over fewer than ten atoms.", "run_times": ["r²SCAN and HSE06 on the channel's crystal (4 atoms): 11 s on 16 vCPUs (Intel Xeon).", "melt, quench and vibrations of the glass with PET-MAD, 6 runs (108 atoms): 1,747 to 2,456 s each on 4 vCPUs (AMD EPYC).", "r²SCAN relaxation of the glass in the DFT code, 6 runs (108 atoms): 150 to 743 s each on 16 vCPUs (AMD EPYC, Intel Xeon).", "levels of the glass in the DFT code, once with HSE06 and twice with dielectric-dependent PBE0, 6 runs (108 atoms): 341 to 473 s each on 16 vCPUs (AMD EPYC, Intel Xeon).", "melt and quench of the insulator on the channel with PET-MAD, 10 runs (292 atoms): 1,396 to 2,724 s each on 16 vCPUs (AMD EPYC).", "r²SCAN relaxation of the stack in the DFT code, 10 runs (382 atoms): 433 to 1,124 s each on 16 vCPUs (Intel Xeon)."]}